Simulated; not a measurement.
{"material": "β-AlIn₀.₅Ga₀.₅O₃/β-Ga₂O₃ on β-AlIn₀.₅Ga₀.₅O₃(010)", "family": "junctions of β-Ga₂O₃'s alloys", "design": {"substrate": "beta-AlIn0.5Ga0.5O3", "face": "010", "first": "beta-AlIn0.5Ga0.5O3", "second": "beta-Ga2O3"}, "junction": "β-AlIn₀.₅Ga₀.₅O₃/β-Ga₂O₃ on β-AlIn₀.₅Ga₀.₅O₃(010)", "structure": "β-gallia", "substrate": "β-AlIn₀.₅Ga₀.₅O₃", "face": "(010)", "method": {"program": "dft", "version": "0.2.0 for most permittivities and relaxations of superlattices", "settings": "PAW at 520 eV. Each layer is relaxed in r²SCAN as a strained bulk crystal. Its band edges are those of a dielectric-dependent hybrid, which is PBE0 with its share of exact exchange set once to the inverse of the layer's electronic permittivity in r²SCAN. r²SCAN adds the shifts from a finer k-mesh and from spin–orbit coupling. The potentials at the atoms of an r²SCAN superlattice line up the two layers, whose middles are held while the interfaces relax, and the barriers are the mean of its two interfaces'."}, "check_against_measurements": {"summary": "The barrier for electrons was compared with 10 measured junctions of β-(Al,Ga)₂O₃ on β-Ga₂O₃ (Bhuiyan et al., 2020, 2021 and 2023; Wakabayashi et al., 2018), each a valence offset from photoemission plus measured gaps, with up to 52% Al, which was rounded to eighths. Its mean error was 0.07 eV in a value and 0.12 eV in a change between two junctions, but nine of the ten come from one laboratory and are uncertain by 0.15 to 0.2 eV, and four are on (100), which isn't offered here since its calculated value depends by up to 0.2 eV on where the alloy's cell is cut. The barrier for holes, on which the type of alignment rests, failed its check, and the face's effect, alloys with In or more Al, other substrates and the gaps are unchecked.", "properties": {"barrier for electrons": {"bar": "met", "least_change_taken_as_resolved": "0.2 eV"}}, "failed": {"barrier for holes": "an error in a change of 0.133 eV, against a bar of 0.06 and 0.125 for predicting no change"}}, "warnings": "An alloy is one small ordered cell, the interfaces are undoped, and the atoms don't vibrate. Whether a layer could be grown, or would relax its strain, separate or take another structure, is untested.", "definitions": "The barrier for electrons is the second layer's conduction edge less the first's, and that for holes is the first's valence edge less the second's. Of the four methods, the last is the result, and the only one that the check against measurements speaks of. The substrate only sets the lattice in the plane. Strain is positive under tension, against a lattice that in an alloy is interpolated linearly between calculated ones.", "barriers_from_the_first_layer_into_the_second_eV": {"r²SCAN": {"electrons": -0.121, "holes": 0.124}, "HSE06": {"electrons": -0.033, "holes": 0.109}, "dielectric-dependent hybrid": {"electrons": -0.121, "holes": -0.079}, "that hybrid with spin–orbit coupling": {"electrons": -0.122, "holes": -0.08}}, "calculated_alignment": "between straddling and staggered, as one barrier is under 0.1 eV", "layers": [{"material": "β-AlIn₀.₅Ga₀.₅O₃", "is_an_ordered_model_of_an_alloy": true, "strains_along_the_cell_vectors_in_the_plane_percent": [0.0, 0.0], "principal_strains_in_the_plane_percent": [0.0, 0.0], "strain_along_the_growth_percent": 0.36, "mean_bonds_A": {"In–O": 2.137, "Al–O": 1.979, "Al–O in tetrahedra": 1.792, "Ga–O in tetrahedra": 1.835}, "electronic_permittivity_r2scan": 3.44, "share_of_exact_exchange": 0.291, "orbitals_of_the_edges_r2scan": {"valence": {"O 2p": 0.969, "Al 3p": 0.018}, "conduction": {"O 2s": 0.265, "O 2p": 0.129, "In 5s": 0.235, "In 5p": 0.021, "Al 3s": 0.104, "Al 3p": 0.01, "Ga 4s": 0.233}}, "gap_eV": {"r²SCAN": 2.928, "HSE06": 4.001, "dielectric-dependent hybrid": 5.134, "that hybrid with spin–orbit coupling": 5.136}, "structure_before_relaxing_A": {"symbols": ["O", "O", "O", "O", "O", "O", "O", "O", "O", "O", "O", "O", "In", "In", "Al", "Al", "Al", "Al", "Ga", "Ga"], "cell": [[5.819, 0.0, 0.0], [-2.779204, 12.079406, 0.0], [0.0, 0.0, 3.068]], "positions": [[0.181521, 1.993102, 0.0], [2.795295, 2.089737, 0.0], [0.116998, 5.991385, 0.0], [2.922798, 6.088021, 0.0], [0.244502, 9.989669, 0.0], [2.858275, 10.086304, 0.0], [4.3124, 0.048318, 1.534], [1.634103, 3.949966, 1.534], [4.247877, 4.046601, 1.534], [-1.20808, 8.032805, 1.534], [1.405693, 8.12944, 1.534], [-1.272604, 12.031088, 1.534], [3.046905, 4.106998, 0.0], [-0.007108, 7.972408, 0.0], [1.382493, 1.932705, 1.534], [1.657303, 10.146701, 1.534], [4.375977, 1.087147, 0.0], [-1.33618, 10.99226, 0.0], [0.053422, 4.952557, 1.534], [2.986375, 7.12685, 1.534]]}, "structure_after_relaxing_A": {"symbols": ["O", "O", "O", "O", "O", "O", "O", "O", "O", "O", "O", "O", "In", "In", "Al", "Al", "Al", "Al", "Ga", "Ga"], "cell": [[5.819, 0.0, 0.0], [-2.779204, 12.079406, 0.0], [0.0, 0.0, 3.079194]], "positions": [[0.170277, 1.745842, 0.0], [2.750818, 1.848181, 0.0], [0.144945, 5.890488, 0.0], [2.894851, 6.188918, -0.0], [0.288978, 10.231225, -0.0], [2.86952, 10.333564, -0.0], [4.333233, 0.110347, 1.539597], [1.476904, 3.695236, 1.539597], [4.344047, 3.929458, 1.539597], [-1.304251, 8.149948, 1.539597], [1.562893, 8.38417, 1.539597], [-1.293437, 11.969059, 1.539597], [2.964664, 4.017843, -0.0], [0.075132, 8.061563, 0.0], [1.314176, 1.727732, 1.539597], [1.72562, 10.351674, 1.539597], [4.361218, 1.000508, -0.0], [-1.321421, 11.078898, 0.0], [0.050534, 4.875117, 1.539597], [2.989263, 7.204289, 1.539597]]}}, {"material": "β-Ga₂O₃", "is_an_ordered_model_of_an_alloy": false, "strains_along_the_cell_vectors_in_the_plane_percent": [0.17, 1.15], "principal_strains_in_the_plane_percent": [-0.08, 1.76], "strain_along_the_growth_percent": -0.58, "mean_bonds_A": {"Ga–O": 2.004, "Ga–O in tetrahedra": 1.849}, "electronic_permittivity_r2scan": 3.79, "share_of_exact_exchange": 0.264, "orbitals_of_the_edges_r2scan": {"valence": {"O 2p": 0.985, "Ga 4p": 0.006, "Ga 3d": 0.007}, "conduction": {"O 2s": 0.315, "O 2p": 0.009, "Ga 4s": 0.662, "Ga 4p": 0.014}}, "gap_eV": {"r²SCAN": 2.931, "HSE06": 4.076, "dielectric-dependent hybrid": 4.934, "that hybrid with spin–orbit coupling": 4.935}, "structure_before_relaxing_A": {"symbols": ["O", "O", "O", "O", "O", "O", "O", "O", "O", "O", "O", "O", "Ga", "Ga", "Ga", "Ga", "Ga", "Ga", "Ga", "Ga"], "cell": [[5.819, 0.0, 0.0], [-2.779204, 12.079406, 0.0], [0.0, 0.0, 3.02381]], "positions": [[0.181521, 1.993102, 0.0], [2.795295, 2.089737, 0.0], [0.116998, 5.991385, 0.0], [2.922798, 6.088021, 0.0], [0.244502, 9.989669, 0.0], [2.858275, 10.086304, 0.0], [4.3124, 0.048318, 1.511905], [1.634103, 3.949966, 1.511905], [4.247877, 4.046601, 1.511905], [-1.20808, 8.032805, 1.511905], [1.405693, 8.12944, 1.511905], [-1.272604, 12.031088, 1.511905], [3.046905, 4.106998, 0.0], [-0.007108, 7.972408, 0.0], [1.382493, 1.932705, 1.511905], [1.657303, 10.146701, 1.511905], [4.375977, 1.087147, 0.0], [-1.33618, 10.99226, 0.0], [0.053422, 4.952557, 1.511905], [2.986375, 7.12685, 1.511905]]}, "structure_after_relaxing_A": {"symbols": ["O", "O", "O", "O", "O", "O", "O", "O", "O", "O", "O", "O", "Ga", "Ga", "Ga", "Ga", "Ga", "Ga", "Ga", "Ga"], "cell": [[5.819, 0.0, 0.0], [-2.779204, 12.079406, 0.0], [0.0, 0.0, 3.021477]], "positions": [[0.177208, 1.968312, -0.0], [2.805926, 2.100184, -0.0], [0.113387, 6.002737, -0.0], [2.926409, 6.076669, -0.0], [0.233871, 9.979222, -0.0], [2.862588, 10.111094, -0.0], [4.316011, 0.036966, 1.510739], [1.623472, 3.939519, 1.510739], [4.25219, 4.071391, 1.510739], [-1.212393, 8.008015, 1.510739], [1.416324, 8.139887, 1.510739], [-1.276214, 12.04244, 1.510739], [3.03286, 4.122544, -0.0], [0.006936, 7.956862, -0.0], [1.396538, 1.917159, 1.510739], [1.643258, 10.162247, 1.510739], [4.381598, 1.083231, -0.0], [-1.341802, 10.996175, -0.0], [0.0478, 4.956472, 1.510739], [2.991996, 7.122934, 1.510739]]}}], "superlattice": {"thicknesses_A": {"β-AlIn₀.₅Ga₀.₅O₃": 10.8, "β-Ga₂O₃": 10.6}, "atoms_held": [2, 5, 9, 12, 16, 19, 22, 25, 29, 32, 36, 39, 44, 47, 50, 53, 58, 61, 64, 67, 71, 74, 78, 81, 85, 88, 93, 96, 100, 103, 107, 110, 113, 116, 121, 124, 127, 130, 135, 138], "structure_before_relaxing_A": {"symbols": ["O", "O", "O", "O", "O", "O", "O", "O", "O", "O", "O", "O", "O", "O", "O", "O", "O", "O", "O", "O", "O", "O", "O", "O", "O", "O", "O", "O", "O", "O", "O", "O", "O", "O", "O", "O", "O", "O", "O", "O", "O", "O", "In", "In", "In", "In", "In", "In", "In", "Al", "Al", "Al", "Al", "Al", "Al", "Al", "Al", "Al", "Al", "Al", "Al", "Al", "Al", "Ga", "Ga", "Ga", "Ga", "Ga", "Ga", "Ga", "O", "O", "O", "O", "O", "O", "O", "O", "O", "O", "O", "O", "O", "O", "O", "O", "O", "O", "O", "O", "O", "O", "O", "O", "O", "O", "O", "O", "O", "O", "O", "O", "O", "O", "O", "O", "O", "O", "O", "O", "O", "O", "Ga", "Ga", "Ga", "Ga", "Ga", "Ga", "Ga", "Ga", "Ga", "Ga", "Ga", "Ga", "Ga", "Ga", "Ga", "Ga", "Ga", "Ga", "Ga", "Ga", "Ga", "Ga", "Ga", "Ga", "Ga", "Ga", "Ga", "Ga"], "cell": [[5.819, 0.0, 0.0], [-2.779204, 12.079406, 0.0], [0.0, 0.0, 21.352348]], "positions": [[0.170277, 1.745842, 0.0], [0.170277, 1.745842, 3.079194], [0.170277, 1.745842, 6.158388], [0.170277, 1.745842, 9.237582], [2.750818, 1.848181, 3.079194], [2.750818, 1.848181, 6.158388], [2.750818, 1.848181, 9.237582], [0.144945, 5.890488, 0.0], [0.144945, 5.890488, 3.079194], [0.144945, 5.890488, 6.158388], [0.144945, 5.890488, 9.237582], [2.894851, 6.188918, 3.079194], [2.894851, 6.188918, 6.158388], [2.894851, 6.188918, 9.237582], [0.288978, 10.231225, 0.0], [0.288978, 10.231225, 3.079194], [0.288978, 10.231225, 6.158388], [0.288978, 10.231225, 9.237582], [2.86952, 10.333564, 3.079194], [2.86952, 10.333564, 6.158388], [2.86952, 10.333564, 9.237582], [4.333233, 0.110347, 1.539597], [4.333233, 0.110347, 4.618791], [4.333233, 0.110347, 7.697985], [1.476904, 3.695236, 1.539597], [1.476904, 3.695236, 4.618791], [1.476904, 3.695236, 7.697985], [1.476904, 3.695236, 10.777179], [4.344047, 3.929458, 1.539597], [4.344047, 3.929458, 4.618791], [4.344047, 3.929458, 7.697985], [-1.304251, 8.149948, 1.539597], [-1.304251, 8.149948, 4.618791], [-1.304251, 8.149948, 7.697985], [-1.304251, 8.149948, 10.777179], [1.562893, 8.38417, 1.539597], [1.562893, 8.38417, 4.618791], [1.562893, 8.38417, 7.697985], [-1.293437, 11.969059, 1.539597], [-1.293437, 11.969059, 4.618791], [-1.293437, 11.969059, 7.697985], [-1.293437, 11.969059, 10.777179], [2.964664, 4.017843, 0.0], [2.964664, 4.017843, 3.079194], [2.964664, 4.017843, 6.158388], [2.964664, 4.017843, 9.237582], [0.075132, 8.061563, 3.079194], [0.075132, 8.061563, 6.158388], [0.075132, 8.061563, 9.237582], [1.314176, 1.727732, 1.539597], [1.314176, 1.727732, 4.618791], [1.314176, 1.727732, 7.697985], [1.72562, 10.351674, 1.539597], [1.72562, 10.351674, 4.618791], [1.72562, 10.351674, 7.697985], [1.72562, 10.351674, 10.777179], [4.361218, 1.000508, 0.0], [4.361218, 1.000508, 3.079194], [4.361218, 1.000508, 6.158388], [4.361218, 1.000508, 9.237582], [-1.321421, 11.078898, 3.079194], [-1.321421, 11.078898, 6.158388], [-1.321421, 11.078898, 9.237582], [0.050534, 4.875117, 1.539597], [0.050534, 4.875117, 4.618791], [0.050534, 4.875117, 7.697985], [2.989263, 7.204289, 1.539597], [2.989263, 7.204289, 4.618791], [2.989263, 7.204289, 7.697985], [2.989263, 7.204289, 10.777179], [0.177208, 1.968312, 12.287917], [0.177208, 1.968312, 15.309394], [0.177208, 1.968312, 18.330871], [2.805926, 2.100184, 12.287917], [2.805926, 2.100184, 15.309394], [2.805926, 2.100184, 18.330871], [2.805926, 2.100184, -0.0], [0.113387, 6.002737, 12.287917], [0.113387, 6.002737, 15.309394], [0.113387, 6.002737, 18.330871], [2.926409, 6.076669, 12.287917], [2.926409, 6.076669, 15.309394], [2.926409, 6.076669, 18.330871], [2.926409, 6.076669, -0.0], [0.233871, 9.979222, 12.287917], [0.233871, 9.979222, 15.309394], [0.233871, 9.979222, 18.330871], [2.862588, 10.111094, 12.287917], [2.862588, 10.111094, 15.309394], [2.862588, 10.111094, 18.330871], [2.862588, 10.111094, -0.0], [4.316011, 0.036966, 10.777179], [4.316011, 0.036966, 13.798656], [4.316011, 0.036966, 16.820133], [4.316011, 0.036966, 19.84161], [1.623472, 3.939519, 13.798656], [1.623472, 3.939519, 16.820133], [1.623472, 3.939519, 19.84161], [4.25219, 4.071391, 10.777179], [4.25219, 4.071391, 13.798656], [4.25219, 4.071391, 16.820133], [4.25219, 4.071391, 19.84161], [-1.212393, 8.008015, 13.798656], [-1.212393, 8.008015, 16.820133], [-1.212393, 8.008015, 19.84161], [1.416324, 8.139887, 10.777179], [1.416324, 8.139887, 13.798656], [1.416324, 8.139887, 16.820133], [1.416324, 8.139887, 19.84161], [-1.276214, 12.04244, 13.798656], [-1.276214, 12.04244, 16.820133], [-1.276214, 12.04244, 19.84161], [3.03286, 4.122544, 12.287917], [3.03286, 4.122544, 15.309394], [3.03286, 4.122544, 18.330871], [0.006936, 7.956862, 12.287917], [0.006936, 7.956862, 15.309394], [0.006936, 7.956862, 18.330871], [0.006936, 7.956862, -0.0], [1.396538, 1.917159, 10.777179], [1.396538, 1.917159, 13.798656], [1.396538, 1.917159, 16.820133], [1.396538, 1.917159, 19.84161], [1.643258, 10.162247, 13.798656], [1.643258, 10.162247, 16.820133], [1.643258, 10.162247, 19.84161], [4.381598, 1.083231, 12.287917], [4.381598, 1.083231, 15.309394], [4.381598, 1.083231, 18.330871], [-1.341802, 10.996175, 12.287917], [-1.341802, 10.996175, 15.309394], [-1.341802, 10.996175, 18.330871], [-1.341802, 10.996175, -0.0], [0.0478, 4.956472, 10.777179], [0.0478, 4.956472, 13.798656], [0.0478, 4.956472, 16.820133], [0.0478, 4.956472, 19.84161], [2.991996, 7.122934, 13.798656], [2.991996, 7.122934, 16.820133], [2.991996, 7.122934, 19.84161]]}, "structure_after_relaxing_A": {"symbols": ["O", "O", "O", "O", "O", "O", "O", "O", "O", "O", "O", "O", "O", "O", "O", "O", "O", "O", "O", "O", "O", "O", "O", "O", "O", "O", "O", "O", "O", "O", "O", "O", "O", "O", "O", "O", "O", "O", "O", "O", "O", "O", "In", "In", "In", "In", "In", "In", "In", "Al", "Al", "Al", "Al", "Al", "Al", "Al", "Al", "Al", "Al", "Al", "Al", "Al", "Al", "Ga", "Ga", "Ga", "Ga", "Ga", "Ga", "Ga", "O", "O", "O", "O", "O", "O", "O", "O", "O", "O", "O", "O", "O", "O", "O", "O", "O", "O", "O", "O", "O", "O", "O", "O", "O", "O", "O", "O", "O", "O", "O", "O", "O", "O", "O", "O", "O", "O", "O", "O", "O", "O", "Ga", "Ga", "Ga", "Ga", "Ga", "Ga", "Ga", "Ga", "Ga", "Ga", "Ga", "Ga", "Ga", "Ga", "Ga", "Ga", "Ga", "Ga", "Ga", "Ga", "Ga", "Ga", "Ga", "Ga", "Ga", "Ga", "Ga", "Ga"], "cell": [[5.819, 0.0, 0.0], [-2.779204, 12.079406, 0.0], [0.0, 0.0, 21.352348]], "positions": [[0.140413, 1.810031, 0.102195], [0.159746, 1.76518, 3.101233], [0.170277, 1.745842, 6.158388], [0.132867, 1.811378, 9.160234], [2.752634, 1.874692, 3.084949], [2.750818, 1.848181, 6.158388], [2.774453, 1.899171, 9.18891], [0.147323, 6.011895, 0.017356], [0.179477, 5.89376, 3.096516], [0.144945, 5.890488, 6.158388], [0.12286, 5.860057, 9.235832], [2.946939, 6.2327, 3.0569], [2.894851, 6.188918, 6.158388], [2.914088, 6.23109, 9.23958], [0.268679, 10.048434, 0.061653], [0.282106, 10.206691, 3.076472], [0.288978, 10.231225, 6.158388], [0.273982, 10.180638, 9.243198], [2.870175, 10.286349, 3.090317], [2.86952, 10.333564, 6.158388], [2.864549, 10.268412, 9.212331], [4.317962, 0.067286, 1.571901], [4.333233, 0.110347, 4.618791], [4.325187, 0.08524, 7.684276], [1.501508, 3.74578, 1.532524], [1.476904, 3.695236, 4.618791], [1.500498, 3.711313, 7.70913], [1.559346, 3.851973, 10.862793], [4.378421, 3.975013, 1.532193], [4.344047, 3.929458, 4.618791], [4.335504, 3.94039, 7.712025], [-1.212466, 8.102832, 1.392173], [-1.304251, 8.149948, 4.618791], [-1.298987, 8.161529, 7.715018], [-1.25332, 8.073686, 10.926975], [1.5008, 8.315929, 1.476663], [1.562893, 8.38417, 4.618791], [1.540565, 8.371977, 7.70716], [-1.290319, 12.011316, 1.615872], [-1.293437, 11.969059, 4.618791], [-1.294408, 11.974215, 7.69512], [-1.285491, 11.983184, 10.69546], [3.026408, 4.065393, -0.034917], [2.978718, 4.06281, 3.065079], [2.964664, 4.017843, 6.158388], [3.001459, 4.081002, 9.290768], [0.058582, 8.031132, 3.044202], [0.075132, 8.061563, 6.158388], [0.044419, 8.00175, 9.290665], [1.331655, 1.780136, 1.594979], [1.314176, 1.727732, 4.618791], [1.332064, 1.752713, 7.670815], [1.668929, 10.282321, 1.591384], [1.72562, 10.351674, 4.618791], [1.714453, 10.318945, 7.678072], [1.665474, 10.262912, 10.710176], [4.360226, 1.010779, 0.074556], [4.355415, 1.011015, 3.087873], [4.361218, 1.000508, 6.158388], [4.354819, 1.005702, 9.194084], [-1.330678, 11.057421, 3.10295], [-1.321421, 11.078898, 6.158388], [-1.334403, 11.037018, 9.198941], [0.080308, 4.938732, 1.52076], [0.050534, 4.875117, 4.618791], [0.057513, 4.862265, 7.692253], [3.010212, 7.247208, 1.503121], [2.989263, 7.204289, 4.618791], [2.987092, 7.220245, 7.69259], [2.985969, 7.177274, 10.826642], [0.177167, 1.893175, 12.26277], [0.177208, 1.968312, 15.309394], [0.177894, 1.910566, 18.33974], [2.792008, 2.059009, 12.292518], [2.805926, 2.100184, 15.309394], [2.794903, 2.082521, 18.334123], [2.77816, 1.901221, 0.077384], [0.133287, 6.041745, 12.290983], [0.113387, 6.002737, 15.309394], [0.142249, 6.042696, 18.309487], [2.909053, 6.057135, 12.28616], [2.926409, 6.076669, 15.309394], [2.930774, 6.086218, 18.346696], [2.929155, 6.186985, 0.018259], [0.257845, 10.031614, 12.248498], [0.233871, 9.979222, 15.309394], [0.240849, 9.997595, 18.33345], [2.815493, 10.205249, 12.207963], [2.862588, 10.111094, 15.309394], [2.850477, 10.126306, 18.355736], [2.829726, 10.205829, 0.102429], [4.317172, 0.05425, 10.695651], [4.308507, 0.04573, 13.794764], [4.316011, 0.036966, 16.820133], [4.318582, 0.082421, 19.91644], [1.614262, 3.929986, 13.804808], [1.623472, 3.939519, 16.820133], [1.557021, 3.879165, 19.763322], [4.299313, 4.01009, 10.928097], [4.260043, 4.075238, 13.824266], [4.25219, 4.071391, 16.820133], [4.334771, 4.041271, 19.696099], [-1.220222, 8.023813, 13.822203], [-1.212393, 8.008015, 16.820133], [-1.186622, 8.045204, 19.821229], [1.495335, 8.285857, 10.848049], [1.42847, 8.15788, 13.799028], [1.416324, 8.139887, 16.820133], [1.431409, 8.188815, 19.852213], [-1.282903, 12.018718, 13.783895], [-1.276214, 12.04244, 16.820133], [-1.281733, 11.999306, 19.865741], [3.014398, 4.071492, 12.350033], [3.03286, 4.122544, 15.309394], [3.023454, 4.098538, 18.28933], [0.03033, 8.021407, 12.345946], [0.006936, 7.956862, 15.309394], [0.020025, 7.993664, 18.311033], [0.051616, 8.029136, -0.043327], [1.337395, 1.820364, 10.712956], [1.387597, 1.881268, 13.783497], [1.396538, 1.917159, 16.820133], [1.330454, 1.841598, 19.8909], [1.655812, 10.19429, 13.773466], [1.643258, 10.162247, 16.820133], [1.6574, 10.223517, 19.892625], [4.363647, 1.048404, 12.248568], [4.381598, 1.083231, 15.309394], [4.363351, 1.066968, 18.353593], [-1.346632, 10.997052, 12.246846], [-1.341802, 10.996175, 15.309394], [-1.345066, 10.995988, 18.333518], [-1.338032, 11.011939, 0.06986], [0.045974, 4.929514, 10.82904], [0.049652, 4.968762, 13.794156], [0.0478, 4.956472, 16.820133], [0.06412, 5.002413, 19.812349], [2.995711, 7.115448, 13.795411], [2.991996, 7.122934, 16.820133], [3.011141, 7.179852, 19.828779]]}}, "run_times": ["r²SCAN relaxation of a strained layer in the DFT code, 2 runs (20 atoms): 18 to 27 s each on 16 vCPUs (AMD EPYC).", "r²SCAN bands and permittivity of a strained layer in the DFT code, 2 runs (20 atoms): 72 to 97 s each on 16 vCPUs (AMD EPYC, Intel Xeon).", "r²SCAN, HSE06, dielectric-dependent hybrid and spin–orbit levels of a strained layer in the DFT code, 2 runs (20 atoms): 65 to 66 s each on 16 vCPUs (AMD EPYC).", "r²SCAN relaxation of the superlattice (140 atoms): 237 s on 16 vCPUs (AMD EPYC)."]}